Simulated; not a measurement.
{"formula": "YScHf2N4", "space_group": "Imma", "property": "relaxed structure and formation energy", "method": {"name": "r²SCAN", "program": "dft", "known_error": "On compounds other than oxides and halides in our tests, it missed measured formation enthalpies by 0.06 eV per atom and volumes by 1.6% on average. Its competing phases and elements may have used any of our builds. Put on one zero, their energies agreed within 0.13 meV per atom in nine of ten, but about one magnetic run in fifty ended in another state."}, "notes": ["A learned potential took the relaxation's first steps, and DFT finished it. No distortion of lower symmetry was looked for, except any that an order of spins or orbitals brings, so the crystal may be unstable against one.", "The values with spin–orbit coupling rest on a further run, with no atom moved. All the others leave it out.", "The hull is built from a list of measured and predicted phases of these elements, in the same method. Most of those were relaxed by a learned potential and then loosely by DFT, which in a few left the potential's cell as it was.", "In our tests the cohesive energies of 22 transition metals missed by 0.4 eV per atom on average, and a compound carries its elements' errors in proportion.", "The states at the Fermi level are averaged over about 0.1 eV.", "A label such as Hf1 counts that element's sites, in the structure's order.", "Our list of phases has no other structure of this formula, so none was compared."], "values": {"formation_energy_eV_per_atom": -2.019, "energy_above_hull_meV_per_atom": 26, "cohesive_energy_eV_per_atom": 7.02, "band_gap_eV": 0.0, "states_at_fermi_level_per_eV_per_atom": 0.21, "unenhanced_sommerfeld_coefficient_mJ_per_K2_per_mol_of_atoms": 0.5, "density_g_per_cm3": 9.3, "volume_Å3_per_atom": 12.21, "magnetic_order": "none", "formation_energy_with_spin_orbit_eV_per_atom": -2.017, "band_gap_with_spin_orbit_eV": 0.0, "states_at_fermi_level_with_spin_orbit_per_eV_per_atom": 0.21, "dimensions_of_bonding": 3, "is_polar": false, "nearest_neighbours_Å": {"Hf–N": 2.23, "Sc–N": 2.33, "Y–N": 2.37}, "neighbours": {"Y": "6 N (2 at 2.37 and 4 at 2.38 Å), 2 Y at 3.25 Å, 4 Sc at 3.26 Å and 6 Hf at 3.26 Å [YN₆ octahedron, angles 86 to 94°]", "Sc": "6 N at 2.33 Å, 6 Hf (2 at 3.25 and 4 at 3.26 Å), 4 Y at 3.26 Å and 2 Sc at 3.26 Å [ScN₆ octahedron, angles 87 to 93°]", "Hf1": "6 N at 2.28 Å, 2 Sc at 3.25 Å, 4 Y at 3.26 Å and 6 Hf at 3.26 Å [HfN₆ octahedron, angles 86 to 94°]", "Hf2": "6 N at 2.23 Å, 6 Hf (2 at 3.25 and 4 at 3.26 Å), 4 Sc at 3.26 Å and 2 Y at 3.26 Å [HfN₆ octahedron, angles 87 to 93°]", "N1": "3 Hf (2 at 2.23 and 1 at 2.28 Å), 1 Sc at 2.33 Å and 2 Y at 2.38 Å", "N2": "3 Hf (1 at 2.23 and 2 at 2.28 Å), 2 Sc at 2.33 Å and 1 Y at 2.37 Å"}, "lowest_mixture_of_other_formulas": [{"formula": "ScHfN2", "space_group": "R-3m", "share_of_atoms": 0.5, "formation_energy_eV_per_atom": -2.111, "structure_is_from": "Alexandria"}, {"formula": "YHfN2", "space_group": "R-3m", "share_of_atoms": 0.5, "formation_energy_eV_per_atom": -1.979, "structure_is_from": "Alexandria"}], "energy_above_that_mixture_meV_per_atom": 26}, "structure": {"cell": {"a": 6.496, "b": 6.529, "c": 9.21}, "sites": [["Y", "4c", 0.25, 0.25, 0.25], ["Sc", "4a", 0, 0, 0], ["Hf", "4b", 0, 0, 0.5], ["Hf", "4d", 0.25, 0.25, 0.75], ["N", "8h", 0, 0.0155, 0.7472], ["N", "8i", 0.245, 0.25, 0.5075]], "relaxed_in": "r²SCAN", "before_relaxation": {"source": "a calculated one from the Alexandria database", "space_group": "Imma", "cell": {"a": 6.523, "b": 6.554, "c": 9.245}, "sites": [["Y", "4c", 0.25, 0.25, 0.25], ["Sc", "4a", 0, 0, 0], ["Hf", "4b", 0, 0, 0.5], ["Hf", "4d", 0.25, 0.25, 0.75], ["N", "8h", 0, 0.0163, 0.7469], ["N", "8i", 0.2445, 0.25, 0.5079]]}}, "notes_on_the_results": {"notes": ["Through its 6 N, Y shares edges with 2 Y, 4 Sc and 6 Hf, and corners with 6 Hf. Through its 6 N, Sc shares edges with 4 Y, 2 Sc and 6 Hf, and corners with 6 Hf. Through its 6 N, Hf1 shares edges with 4 Y, 2 Sc and 6 Hf, and corners with 6 Sc. Through its 6 N, Hf2 shares edges with 2 Y, 4 Sc and 6 Hf, and corners with 6 Y.", "The formation energy is relative to hcp Y (ferromagnetic in r²SCAN, unlike the real metal; the moments lower that metal by about 40 meV per Y atom), hcp Sc (ferromagnetic in r²SCAN, unlike the real metal; the moments lower that metal by about 40 meV per Sc atom), hcp Hf and N₂ molecules.", "No lower state came from starting with parallel spins."]}, "run_times": {"relaxation_and_ground_state": ["The learned potential PET-MAD, first guess at the structure, which DFT may not use (16 atoms): 15 s on 4 vCPUs (AMD EPYC).", "r²SCAN single point, 2 runs (16 atoms): 12 s (192 k-points, light settings) and 14 s (48 k-points, spin-polarised) on 4 vCPUs (AMD EPYC).", "r²SCAN single point, 3 runs (16 atoms): from 7 s (192 k-points, spin-polarised, light settings) to 14 s (8×8×8 k-mesh) on 16 vCPUs (AMD EPYC), summing to 32 s.", "r²SCAN relaxation, 2 runs (16 atoms, 4 steps): 10 s (192 k-points) and 19 s (8×8×8 k-mesh) on 16 vCPUs (AMD EPYC).", "r²SCAN single point with band energies (16 atoms, 6×6×6 k-mesh, bands at 176 k-points): 19 s on 16 vCPUs (AMD EPYC).", "r²SCAN single point with density of states (16 atoms, 5×5×5 k-mesh, 10×10×10 k-mesh for the density of states): 15 s on 16 vCPUs (AMD EPYC).", "r²SCAN+SOC single point with density of states (16 atoms, 5×5×5 k-mesh, 10×10×10 k-mesh for the density of states): 57 s on 16 vCPUs (AMD EPYC).", "Together these used 43 vCPU-minutes."]}}